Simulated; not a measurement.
{"formula": "La4Bi2S9", "space_group": "Pnma", "property": "electronic permittivity and Born charges", "method": {"name": "HSE06 perturbation theory, with the ions held, on the structure from r²SCAN+rVV10", "program": "dft", "known_error": "In our tests of HSE06 on 19 crystals without moments, the electronic permittivity was typically 2% from the measured one, and at worst 35% too low."}, "notes": ["The indices and the reflectance, at normal incidence, hold well below the gap and above the vibrations, and the polarisability is by Clausius and Mossotti's relation. A single permittivity is a mean over directions, and the single index and the reflectance follow from the mean electronic permittivity. The principal indices are listed lowest first, and the birefringence is their spread.", "Tensors have x along a and y in the plane of a and b, and a Born tensor is that of the atom at its site's listed position, with a row for each direction of the field. An element's sites are numbered in the structure's order.", "The structure's stability wasn't tested in HSE06.", "The values leave out spin–orbit coupling."], "caution": "Some of these results are doubtful; see the notes after them.", "values": {"electronic_permittivity": 8.12, "refractive_index": 2.85, "principal_refractive_indices": [2.821, 2.859, 2.867], "birefringence": 0.046, "reflectance_below_the_gap": 0.231, "electronic_polarisability_Å3_per_formula_unit": 62.1, "electronic_permittivity_tensor": [[8.22, 0, 0], [0, 8.17, 0], [0, 0, 7.96]], "born_charges_e": [{"site": "La1", "mean": 4.15, "tensor": [[3.63, 0, 0.01], [0, 4.35, 0], [-0.45, 0, 4.47]]}, {"site": "La2", "mean": 4.25, "tensor": [[4.59, 0, 0.31], [0, 4.14, 0], [0.17, 0, 4.0]]}, {"site": "La3", "mean": 4.39, "tensor": [[4.44, 0, 0.34], [0, 4.7, 0], [-0.24, 0, 4.04]]}, {"site": "La4", "mean": 4.36, "tensor": [[4.52, 0, -0.02], [0, 4.45, 0], [-0.06, 0, 4.12]]}, {"site": "Bi1", "mean": 4.67, "tensor": [[4.83, 0, 0.63], [0, 5.39, 0], [0.73, 0, 3.78]]}, {"site": "Bi2", "mean": 5.14, "tensor": [[5.14, 0, -0.08], [0, 4.83, 0], [0.35, 0, 5.45]]}, {"site": "S1", "mean": -3.15, "tensor": [[-3.08, 0, 0.95], [0, -3.9, 0], [0.85, 0, -2.47]]}, {"site": "S2", "mean": -2.96, "tensor": [[-3.33, 0, -0.77], [0, -2.51, 0], [-0.59, 0, -3.03]]}, {"site": "S3", "mean": -2.77, "tensor": [[-3.16, 0, -0.07], [0, -2.4, 0], [0.1, 0, -2.76]]}, {"site": "S4", "mean": -2.96, "tensor": [[-3.78, 0, 0.31], [0, -2.79, 0], [0.46, 0, -2.32]]}, {"site": "S5", "mean": -2.97, "tensor": [[-3.4, 0, -0.2], [0, -2.97, 0], [-0.55, 0, -2.54]]}, {"site": "S6", "mean": -2.7, "tensor": [[-3.18, 0, 0.25], [0, -2.46, 0], [0.09, 0, -2.46]]}, {"site": "S7", "mean": -2.85, "tensor": [[-1.71, 0, 0.16], [0, -3.35, 0], [0.15, 0, -3.5]]}, {"site": "S8", "mean": -3.37, "tensor": [[-2.55, 0, -0.11], [0, -3.64, 0], [0.35, 0, -3.93]]}, {"site": "S9", "mean": -3.21, "tensor": [[-2.96, 0, 0.15], [0, -3.85, 0], [0.02, 0, -2.84]]}]}, "structure": {"cell": {"a": 28.467, "b": 4.025, "c": 12.907}, "sites": [["La", "4c", 0.0509, 0.25, 0.2444], ["La", "4c", 0.1866, 0.25, 0.1124], ["La", "4c", 0.3075, 0.25, 0.9319], ["La", "4c", 0.3206, 0.25, 0.2674], ["Bi", "4c", 0.0606, 0.25, 0.5742], ["Bi", "4c", 0.4344, 0.25, 0.4445], ["S", "4c", 0.1341, 0.25, 0.9013], ["S", "4c", 0.1453, 0.25, 0.322], ["S", "4c", 0.1574, 0.25, 0.598], ["S", "4c", 0.2558, 0.25, 0.7358], ["S", "4c", 0.2687, 0.25, 0.469], ["S", "4c", 0.3881, 0.25, 0.6286], ["S", "4c", 0.4396, 0.25, 0.2115], ["S", "4c", 0.4602, 0.25, 0.9049], ["S", "4c", 0.4987, 0.25, 0.6119]], "relaxed_in": "r²SCAN+rVV10", "starting_structure": "a calculated one from the Materials Project"}, "ground_state": {"method": "r²SCAN+rVV10", "program": "dft", "energy_above_hull_meV_per_atom": 13, "magnetic_order": "none"}, "notes_on_the_results": {"notes": ["Where the gap without exact exchange is narrow or closed, as it is here, HSE06's electronic permittivity can be far off. In our test on PbS, as HSE06 relaxed it, it was 24% too low.", "The remaining notes are on the crystal's structure and ground state.", "Spin–orbit coupling narrows the gap in r²SCAN+rVV10 little, if at all. In our tests on such compounds of Pb, Bi or Po, that gap was typically 20 to 30% narrower than HSE06's, which may itself be too wide."]}, "run_times": {"this_property": ["HSE06 single point (60 atoms, 10 k-points): 3.3 min on 16 vCPUs (Intel Xeon).", "HSE06 DFPT permittivity and Born charges with their ground state (60 atoms, 10 k-points, further k-points of its own for the field's response): 22 min on 32 vCPUs (Intel Xeon).", "Together these used 13 vCPU-hours."]}}